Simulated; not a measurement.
{"formula": "Pt3Bi2Se2", "space_group": "I2_13", "property": "electric field gradients and quadrupole couplings", "method": {"name": "r²SCAN", "program": "dft", "known_error": "In our tests on 74 crystals, 83 quadrupole couplings of various elements lay typically 10% from the measured ones, and within 25% four times in five, though small ones can be far off."}, "notes": ["The gradients are for atoms at rest. Vzz is the tensor's principal value of largest size. A coupling is the size of eQVzz/h, for the isotope's tabulated quadrupole moment Q (Stone, IAEA, INDC(NDS)-0833, 2021, and for Bi arXiv:2503.19488). The gradients are calculated with harder PAW data than usual, which can change the gradients at elements other than Bi by about a tenth.", "Spin–orbit coupling is left out, which can move the gradients at and beside Pt and Bi. In our tests it moved some heavy elements' by next to nothing, and Bi's in Bi₂Se₃ by over half."], "caution": "Some of these results are doubtful; see the notes after them.", "structure": {"cell": {"a": 8.608}, "sites": [["Pt", "12b", 0.2969, 0, 0.25], ["Bi", "8a", 0.0173, 0.0173, 0.0173], ["Se", "8a", 0.2821, 0.2821, 0.2821]], "relaxed_in": "r²SCAN", "starting_structure": "a calculated one from the Materials Project"}, "values": {"sites": {"Pt": {"Vzz_1e21_V_per_m2": null}, "Bi": {"Vzz_1e21_V_per_m2": 31.6, "asymmetry": 0.0, "Vzz_axis": "along ⟨111⟩", "isotope": "209Bi", "quadrupole_coupling_size_MHz": 322, "highest_NQR_line_MHz": 53.7}, "Se": {"Vzz_1e21_V_per_m2": -4.25, "asymmetry": 0.0}}}, "ground_state": {"method": "r²SCAN", "program": "dft", "energy_above_hull_meV_per_atom": 22, "magnetic_order": "none"}, "notes_on_the_results": {"notes": ["In 10²¹ V/m², Vzz comes out as −30.6 (asymmetry 0.04) at Pt. That isn't given as a value, since it's what is left of large parts that cancel, on which our codes have disagreed.", "Among the atoms of Bi, Vzz lies along 4 different directions.", "By Löwdin's projections, Bi's p orbital along the axis of Vzz holds 0.92 electrons, and the two across it 0.99 each on average. These counts move charge from anions to cations, so they compare only between sites with like neighbours, and to about 0.03 electron. In our tests an imbalance of under 0.2 electron followed the gradient poorly.", "At Se, a coarser mesh of k-points may change the gradient by up to a quarter, or by 0.04 × 10²¹ V/m² where it is small."]}, "run_times": {"this_property": ["r²SCAN single point with electric field gradients (14 atoms, 9×9×9 k-mesh, 800 eV cutoff): 35 s on 16 vCPUs (AMD EPYC).", "r²SCAN single point with electric field gradients (14 atoms, 256 k-points, 800 eV cutoff): 54 s on 4 vCPUs (AMD EPYC).", "r²SCAN single point (14 atoms, 256 k-points): 41 s on 4 vCPUs (AMD EPYC).", "Together these used 16 vCPU-minutes."]}}